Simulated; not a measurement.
{"formula": "K2Cu2MgCl6", "space_group": "C2/m", "property": "electric field gradients and quadrupole couplings", "method": {"name": "r²SCAN+rVV10", "program": "dft", "known_error": "In our tests on 74 crystals, 83 quadrupole couplings of various elements lay typically 10% from the measured ones, and within 25% four times in five, though small ones can be far off."}, "notes": ["The gradients are for atoms at rest. Vzz is the tensor's principal value of largest size. A coupling is the size of eQVzz/h, for the isotope's tabulated quadrupole moment Q (Stone, IAEA, INDC(NDS)-0833, 2021). A site's number counts its element's sites in the structure's order.", "The remaining notes are on the crystal's structure and ground state.", "r²SCAN binds monovalent Cu in halides too weakly against divalent Cu and the metal, by 0.3 to 0.5 eV for each Cu atom in our tests against measurement. So it makes the real CuCl, CuBr and CuI unstable, and halides with less Cu too stable.", "r²SCAN+rVV10 puts Cu's and Ag's filled d levels too high, so such a compound's gap is typically 1 to 2 eV too narrow, and can close."], "values": {"sites": {"K": {"Vzz_1e21_V_per_m2": -0.6, "asymmetry": 0.25, "isotope": "39K", "quadrupole_coupling_size_MHz": 0.87, "highest_NQR_line_MHz": 0.439}, "Cu": {"Vzz_1e21_V_per_m2": 12.1, "asymmetry": 0.01, "Vzz_axis": "at 78° to its shortest bond (to Cl)", "isotope": "63Cu", "quadrupole_coupling_size_MHz": 64.1, "highest_NQR_line_MHz": 32.1}, "Mg": {"Vzz_1e21_V_per_m2": 0.51, "asymmetry": 0.38, "isotope": "25Mg", "quadrupole_coupling_size_MHz": 2.43, "highest_NQR_line_MHz": 0.71}, "Cl1": {"Vzz_1e21_V_per_m2": 11.1, "asymmetry": 0.09, "isotope": "35Cl", "quadrupole_coupling_size_MHz": 21.9, "highest_NQR_line_MHz": 11.0}, "Cl2": {"Vzz_1e21_V_per_m2": 8.4, "asymmetry": 0.48, "isotope": "35Cl", "quadrupole_coupling_size_MHz": 16.6, "highest_NQR_line_MHz": 8.61}}}, "structure": {"cell": {"a": 12.321, "b": 7.049, "c": 7.092, "beta": 121.5}, "sites": [["K", "4i", 0.2341, 0, 0.7044], ["Cu", "4i", 0.4428, 0, 0.2845], ["Mg", "2a", 0, 0, 0], ["Cl", "4i", 0.2343, 0, 0.1413], ["Cl", "8j", 0.0488, 0.2411, 0.2909]], "relaxed_in": "r²SCAN+rVV10", "starting_structure": "a calculated one from the Alexandria database"}, "ground_state": {"method": "r²SCAN+rVV10", "program": "dft", "energy_above_hull_meV_per_atom": 54, "magnetic_order": "none"}, "notes_on_the_results": {"notes": ["By Löwdin's projections, Cu's d orbitals hold 9.86 electrons, and dxy + dx²−y² − (dxz + dyz)/2 − dz² is +0.03, with z along the axis of Vzz. These counts move charge from anions to cations, so they compare only between sites with like neighbours, and to about 0.03 electron. A positive imbalance makes Vzz more positive, but uneven p orbitals, which aren't counted, often outweigh it."]}, "run_times": {"this_property": ["r²SCAN+rVV10 single point with electric field gradients (11 atoms, 144 k-points): 10 s on 16 vCPUs (Intel Xeon).", "r²SCAN+rVV10 single point (11 atoms, 144 k-points): 13 s on 16 vCPUs (Intel Xeon).", "Together these used 6.1 vCPU-minutes."]}}